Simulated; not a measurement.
{"formula": "Ba2NiAsN", "space_group": "P4/mmm", "property": "orbital make-up of the electronic states", "method": {"name": "r²SCAN, with Löwdin's projections of the states", "program": "our DFT code", "known_error": "In our tests on 61 crystals, our DFT code and VASP agreed within 0.05 eV on a centre and 1 point on a share nine times in ten, but another choice of orbitals often changes a share by 10 to 60% of itself, and typically moves a centre by 0.1 eV, or by 0.3 for an early metal's d and 0.7 for a metal's p."}, "notes": ["Our DFT code projects the states on free atoms' orbitals, made orthogonal by Löwdin's method, and our own script averages over energy, so counts and shares are approximate.", "A shell's centre is the mean energy of the middle 80% of its filled states, over all its element's atoms, and its marks are the means around their 10% and 90% points. Its count includes its share of the bonds, so a formally empty shell has one too.", "What a shell has below the lowest energy that is counted, as in the 2s bands of N, O and F, is left out, so its count can be short.", "Energies are from the Fermi level, and states are counted down to −12 eV, or −17 for Ba 5p and As 4s. A shell may have gaps between its marks, so its centre is a mean and needn't be a level. Weight in a distant band can pull a mark far out, and the centre too.", "Densities of states are of both spins, and are converged to about 5%, except beside narrow peaks and in dips. Those at the Fermi level are averaged over about 0.1 eV, so beside a steep edge they take in its tail.", "The rest of the states lies in shells that aren't named, such as most elements' outer s, or in no orbital, as between the atoms. Most metals' empty p shells aren't projected on, so their neighbours' counts and shares take in part of that weight.", "The empty d shell of Ba is projected on for the shares, and not for the counts.", "The d shell of Ba is wide enough to take in part of the neighbours' states, so its weight at the Fermi level can be too high.", "These states are calculated without spin–orbit coupling, which would split Ba 5p."], "caution": "The crystal's structure or ground state is in some doubt; see the notes after the results.", "structure": {"cell": {"a": 5.861, "c": 3.505}, "sites": [["Ba", "2e", 0, 0.5, 0.5], ["Ni", "1a", 0, 0, 0], ["As", "1c", 0.5, 0.5, 0], ["N", "1b", 0, 0, 0.5]], "relaxed_in": "r²SCAN", "starting_structure": "a calculated one from the Alexandria database"}, "values": {"filled_shells": {"Ba 5p": {"electrons_per_atom": 6.0, "centre_eV": -13.46, "lower_mark_eV": -14.4, "upper_mark_eV": -12.7}, "Ni 3d": {"electrons_per_atom": 8.6, "centre_eV": -2.14, "lower_mark_eV": -4.4, "upper_mark_eV": -1.1}, "As 4s": {"electrons_per_atom": 1.8, "centre_eV": -9.49, "lower_mark_eV": -10.6, "upper_mark_eV": -9.2}, "As 4p": {"electrons_per_atom": 4.4, "centre_eV": -1.5, "lower_mark_eV": -2.5, "upper_mark_eV": -0.6}, "N 2p": {"electrons_per_atom": 4.4, "centre_eV": -3.76, "lower_mark_eV": -5.9, "upper_mark_eV": -1.2}}, "states_at_the_fermi_level_per_eV_per_atom": 0.32, "mean_states_per_eV_per_atom_in_ranges_from_the_fermi_level": {"−1.5 to 0 eV": 0.68, "−0.3 to 0 eV": 0.35, "0 to 0.3 eV": 0.35, "0 to 1.5 eV": 0.32}, "shares_at_the_fermi_level_percent": {"Ni 3d": 36, "N 2p": 23, "As 4p": 21, "Ba 5d": 15, "As 4s": 1, "the rest": 5}, "states_at_the_fermi_level_per_eV_per_atom_of_its_element": {"Ba 5d": 0.12, "Ni 3d": 0.58, "As 4s": 0.009, "As 4p": 0.33, "N 2p": 0.36}}, "ground_state": {"method": "r²SCAN", "program": "our DFT code", "energy_above_hull_meV_per_atom": 73, "magnetic_order": "ferromagnetic", "kind_of_order_is_decided_in_this_method": false}, "notes_on_the_results": {"notes": ["Within 1.5 eV of the Fermi level the density of states, per eV and atom and averaged over about 0.1 eV, is highest (1.30) at the lower end of that range. Within 1.5 eV of the Fermi level it is lowest (0.16) at +1.30 eV.", "The remaining notes are on the crystal's structure and ground state.", "DFT often gives a metal weak moments that the real one lacks, so this one's may not be real."]}, "run_times": {"this_property": ["Our DFT code, r²SCAN single point with density of states, 8 runs (5 atoms, 2,299-point k-mesh for the density of states, spin-polarised): from 22 s (360 k-points) to 90 s (1,215 k-points) on 16 vCPUs, summing to 8.0 min.", "Of these, the runs added for the analysis of the shells (methods run: r²SCAN) used 56 vCPU-minutes.", "Of these, the runs added for the analysis of the Fermi level (methods run: r²SCAN) used 72 vCPU-minutes.", "A calculation may also rest on runs that weren't added for it."]}}